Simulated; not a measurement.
{"formula": "Pt3Bi2Sb", "space_group": "Cmcm", "property": "plasma frequency and Fermi velocity", "method": {"name": "r²SCAN", "program": "The DFT code and BoltzTraP2 26.3.1", "known_error": "In our tests on 28 metals, its plasma frequencies missed the measured ones by 13% in the median and were mostly too high, most of all in the magnets Fe and FeSn, at 1.7 and 2.6 times the measured."}, "notes": ["BoltzTraP2 interpolated the bands from 2398 irreducible k-points. The sums over the Fermi surface are at 300 K, without spin–orbit coupling. The plasma frequency is Drude's, unscreened. All electrons are taken to have one mean free path λ, which isn't calculated. Correlations that make electrons heavier are left out."], "values": {"plasma_frequency_eV": 5.67, "rms_fermi_velocity_1e5_m_per_s": 7.98, "resistivity_times_mean_free_path_1e-16_ohm_m2": 13.0, "lowest_plasma_frequency_eV": 5.55, "highest_plasma_frequency_eV": 5.87, "resistivity_times_mean_free_path_along_best_axis_1e-16_ohm_m2": 12.3, "resistivity_times_mean_free_path_along_worst_axis_1e-16_ohm_m2": 13.6}, "structure": {"cell": {"a": 12.968, "b": 7.449, "c": 5.534}, "sites": [["Pt", "4a", 0, 0, 0], ["Pt", "8e", 0.3477, 0, 0], ["Bi", "8g", 0.1711, 0.163, 0.25], ["Sb", "4c", 0, 0.6755, 0.25]], "relaxed_in": "r²SCAN", "starting_structure": "a calculated one from the Alexandria database"}, "ground_state": {"method": "r²SCAN", "program": "dft", "energy_above_hull_meV_per_atom": 0, "magnetic_order": "none"}, "notes_on_the_results": {"notes": ["The plasma frequency is 5.87 eV along b, 5.58 along a and 5.55 along c, with a root mean square of 5.67. On their own k-mesh, these sums have 0.43 states per eV and atom at the Fermi level.", "The resistivity times λ is 12.3 × 10⁻¹⁶ Ω m² along b, 13.2 along a and 13.6 along c, with a harmonic mean of 13.0."]}, "run_times": {"this_property": ["r²SCAN single point with band energies, 11 runs (12 atoms, 189 k-points): from 11 s (bands at 56 k-points) to 47 s (bands at 799 k-points) on 16 vCPUs (AMD EPYC), summing to 6.0 min.", "BoltzTraP2, band interpolation and Boltzmann transport, 5 runs (12 atoms, 8 bands): from 7 s (56 irreducible k-points) to 44 s (2,398 irreducible k-points) on 4 vCPUs (AMD EPYC), summing to 83 s.", "Together these used 1.7 vCPU-hours."]}}